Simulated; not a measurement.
{"formula": "LiIn2PaSe4", "space_group": "P2/m", "property": "orbital make-up of the electronic states", "method": {"name": "r²SCAN+rVV10, with Löwdin's projections of the states", "program": "our DFT code", "known_error": "In our tests on 61 crystals, our DFT code and VASP agreed within 0.05 eV on a centre and 1 point on a share nine times in ten, but another choice of orbitals often changes a share by 10 to 60% of itself, and typically moves a centre by 0.1 eV, or by 0.3 for an early metal's d and 0.7 for a metal's p."}, "notes": ["Our DFT code projects the states on free atoms' orbitals, made orthogonal by Löwdin's method, and our own script averages over energy, so counts and shares are approximate.", "A shell's centre is the mean energy of the middle 80% of its filled states, over all its element's atoms, and its marks are the means around their 10% and 90% points. Its count includes its share of the bonds, so a formally empty shell has one too.", "Energies are from the valence-band top, and states are counted down to −12 eV, or −17 for In 5s, In 5p, Pa 6d and Se 4p. A shell may have gaps between its marks, so its centre is a mean and needn't be a level. Weight in a distant band can pull a mark far out, and the centre too.", "In reality the 5f states of Pa are much changed by spin–orbit coupling and by correlation, which are left out, so their figures are only a rough guide.", "The shares of the highest filled and the lowest empty state are means over any states that are degenerate with them. Those within 0.3 eV can differ, since a flatter band nearby can outweigh that state.", "The rest of the states lies in shells that aren't named, such as most elements' outer s, or in no orbital, as between the atoms. Most metals' empty p shells aren't projected on, so their neighbours' counts and shares take in part of that weight.", "The d shell of Pa is wide enough to take in part of the neighbours' states, so its weight in the filled states can be too high.", "These states are calculated without spin–orbit coupling, which would split In 5p and Se 4p, and could mix or swap the make-up of the band edges.", "The remaining notes are on the crystal's structure and ground state.", "Few compounds of Pa have been made, so a missing competing phase is likelier than usual.", "The ground state's two gaps alone don't show whether spin–orbit coupling has inverted the bands.", "With spin–orbit coupling a gap in r²SCAN+rVV10 is usually too narrow, unless the bands are inverted, so it needn't be nearer the real one than the gap without."], "caution": "The crystal's structure or ground state is in some doubt; see the notes after the results.", "values": {"filled_shells": {"In 5s": {"electrons_per_atom": 1.8, "centre_eV": -3.29, "lower_mark_eV": -5.7, "upper_mark_eV": -0.6}, "In 5p": {"electrons_per_atom": 1.0, "centre_eV": null, "lower_mark_eV": null, "upper_mark_eV": -1.9}, "Pa 6d": {"electrons_per_atom": 2.8, "centre_eV": null, "lower_mark_eV": null, "upper_mark_eV": -1.3}, "Pa 5f": {"electrons_per_atom": 1.6, "centre_eV": -1.73, "lower_mark_eV": -3.3, "upper_mark_eV": -0.5}, "Se 4p": {"electrons_per_atom": 4.4, "centre_eV": -2.76, "lower_mark_eV": -4.6, "upper_mark_eV": -1.3}}, "shares_within_0.3_eV_of_the_valence_band_top_percent": {"Se 4p": 34, "In 5s": 30, "Pa 5f": 27, "Pa 6d": 5, "In 5p": 1, "the rest": 4}, "shares_within_0.3_eV_of_the_conduction_band_bottom_percent": {"Pa 5f": 88, "Pa 6d": 4, "In 5p": 4, "Se 4p": 2, "the rest": 1}, "shares_of_the_highest_filled_state_percent": {"Pa 5f": 37, "Se 4p": 31, "In 5s": 28, "the rest": 3}, "shares_of_the_lowest_empty_state_percent": {"Pa 5f": 79, "In 5p": 11, "Pa 6d": 7, "Se 4p": 1, "the rest": 2}}, "structure": {"cell": {"a": 6.746, "b": 4.158, "c": 7.951, "beta": 106.82}, "sites": [["Li", "1a", 0, 0, 0], ["In", "1f", 0, 0.5, 0.5], ["In", "1g", 0.5, 0, 0.5], ["Pa", "1e", 0.5, 0.5, 0], ["Se", "2m", 0.2651, 0, 0.7937], ["Se", "2n", 0.2524, 0.5, 0.2107]], "relaxed_in": "r²SCAN+rVV10", "starting_structure": "a calculated one from the Alexandria database"}, "ground_state": {"method": "r²SCAN+rVV10", "program": "our DFT code", "energy_above_hull_meV_per_atom": 94, "magnetic_order": "none"}, "notes_on_the_results": {"notes": ["Part of In 5p lies far down, among the s bands, which pull its lower mark down to −12.7 eV, and can pull its centre too, which comes out at −4.68 eV, so neither is given as a value.", "Part of Pa 6d lies far down, among the s bands, which pull its lower mark down to −12.9 eV, and can pull its centre too, which comes out at −4.56 eV, so neither is given as a value.", "The remaining notes are on the crystal's structure and ground state.", "In r²SCAN+rVV10, a gap as narrow as this crystal's is often half the real one, or less."]}, "run_times": {"this_property": ["Our DFT code, r²SCAN+rVV10 single point with density of states (8 atoms, 140 k-points, 936-point k-mesh for the density of states): 50 s on 16 vCPUs (Intel Xeon)."]}}